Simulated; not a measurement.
{"formula": "V6RhIr", "space_group": "Pm-3", "property": "optical response and colour of a metal", "method": {"name": "r²SCAN", "program": "dft", "known_error": "In our tests on 21 metals, its reflectance near 633 nm missed the measured one by 4 percentage points in the median, but by 19 to 28 in copper, TiN and AuAl₂, and in an earlier test by 38 in VN."}, "notes": ["The spectrum is that of independent particles, without local fields or spin–orbit coupling. The free electrons' damping isn't calculated, but taken as 0.1 eV. The transitions between bands are smeared by 0.1 eV, and their lifetimes, which would smooth peaks and dips, are left out.", "A reflectance is a flat surface's at normal incidence, and the colour is that of its mirror reflection in daylight. They and ε are means over polarisations. The film is free-standing and has that mean ε, and the sunlight is AM1.5G. The sphere is far smaller than the wavelength, and a value for a range is a mean over photon energy.", "The lowest plasmon is taken as the first energy at which ε₁ rises through zero with an ε₂ under 2, or under 5 if that zero is sharp. The strongest peak of energy loss can lie far higher. Over 8 eV ε₁ often grazes zero, so the plasmon can be many eV wide, and another zero could have counted. Its energy hasn't been tested against measurement."], "values": {"unscreened_plasma_energy_of_free_electrons_eV": 3.87, "lowest_plasmon_eV": 10.8, "interband_onset_eV": null, "reflectance_percent": {"450 nm": 63, "550 nm": 65, "633 nm": 69, "650 nm": 69}, "permittivity_at_633_nm": {"ε1": -9.7, "ε2": 42}, "interband_ε2": {"0.5 eV": 77, "0.75 eV": 94, "1 eV": 53, "1.25 eV": 52, "1.5 eV": 56, "2 eV": 40, "3 eV": 18, "5 eV": 9.9}, "plasmonic_quality_−ε1/ε2_at_633_nm": 0.23, "colour_CIELAB": {"L*": 85, "a*": 1, "b*": 3, "C*": 3}, "sunlight_absorbed_by_an_opaque_piece_percent": 33, "daylight_through_a_10_nm_film_percent": 12, "absorption_of_a_small_sphere_in_water_um2_per_um3": {"400 to 700 nm": 9.8, "700 to 1350 nm": 2.5}, "mean_interband_ε2_from_800_to_2500_nm": 66}, "structure": {"cell": {"a": 4.752}, "sites": [["V", "6f", 0.25, 0, 0.5], ["Rh", "1a", 0, 0, 0], ["Ir", "1b", 0.5, 0.5, 0.5]], "relaxed_in": "r²SCAN", "starting_structure": "a calculated one from the Open Quantum Materials Database"}, "ground_state": {"method": "r²SCAN", "program": "dft", "energy_above_hull_meV_per_atom": 1, "magnetic_order": "none"}, "notes_on_the_results": {"notes": ["The mean ε₁ first rises through zero at 0.43 eV, but with an ε₂ of 93 that is too damped to count as a plasmon. The lowest zero that is sharp, or has little loss, is the plasmon at 10.80 eV.", "Up to 8 eV, the mean ε₂ of the transitions between bands has local peaks of 94 at 0.7 eV and 25 at 3.7 eV. It is already over 1 at 0.3 eV, the lowest energy that is looked at, so no onset is given. A clear window, in which it stays under 1 just above the plasmon, is looked for only where the plasmon lies under 5 eV.", "Between 0.5 and 5 eV, a small sphere of it in water absorbs with its most prominent peak at 3.08 eV, where its cross-section for each volume is 19 μm² per μm³ and ε is −3.2 + 17i. By 5 eV that cross-section has risen further, to 49. The sphere's plasmon needs ε₁ near −3.5 and a small ε₂."]}, "run_times": {"this_property": ["r²SCAN single point with independent-particle optics (8 atoms, 9×9×9 k-mesh, 133 bands, k·p interpolation between the k-points): 60 s on 4 vCPUs (AMD EPYC)."]}}